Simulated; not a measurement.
{"material": "amorphous As₅₀Sn₁₀Sb₇Te₃₃", "nominal_atomic_percent": {"As": 50.0, "Sb": 7.0, "Sn": 10.0, "Te": 33.0}, "how_its_cells_were_made": "A learned potential (a NEP) cooled 6 melts of about 100 atoms (starting temperature 1200 K) at 0.7 K/ps, under 0.3 GPa, and another, PET-MAD, annealed them. VASP, in r²SCAN+rVV10 without spin, then relaxed each glass's atoms and volume at 0 K. The melts were cooled under a load, which was chosen to bring six trial glasses near their measured densities. So fast a quench leaves more disorder than a real glass has, and the composition may really crystallise or unmix.", "cell": "Number 4 of 6. One cell's values scatter about the glass's.", "atoms_in_the_cell": {"As": 51, "Sb": 7, "Sn": 10, "Te": 34}, "structure": {"method": "A learned potential's quench, last relaxed in r²SCAN+rVV10 by our DFT code.", "cubic_cell_side_angstrom": 14.413, "positions_angstrom": {"As": [[0.51, 6.08, 11.05], [8.31, 6.91, 8.12], [7.88, 13.53, 2.13], [8.84, 5.91, 10.88], [9.64, 10.6, 3.05], [7.78, 4.66, 7.18], [1.9, 12.4, 10.79], [2.08, 7.32, 9.65], [8.23, 3.85, 12.27], [9.41, 10.29, 6.49], [9.23, 11.83, 0.92], [2.16, 10.53, 12.4], [1.06, 8.06, 4.49], [13.47, 1.73, 0.65], [11.79, 11.53, 3.65], [5.75, 2.37, 14.03], [4.35, 13.08, 10.82], [9.1, 2.8, 1.65], [4.41, 1.14, 10.9], [9.42, 4.58, 14.32], [11.79, 10.27, 5.75], [2.54, 1.73, 9.37], [5.76, 12.05, 1.96], [3.43, 8.97, 3.95], [8.58, 11.97, 4.79], [11.94, 4.17, 10.15], [5.16, 3.2, 1.9], [14.27, 0.48, 13.09], [4.74, 7.33, 2.7], [5.91, 4.59, 12.9], [3.41, 8.75, 11.24], [8.82, 10.77, 10.03], [10.96, 2.44, 8.67], [3.05, 5.47, 2.35], [8.39, 0.79, 0.28], [11.02, 7.06, 11.32], [4.3, 5.12, 10.88], [7.26, 4.21, 2.63], [13.06, 1.73, 7.58], [7.63, 5.98, 0.92], [9.11, 7.43, 2.3], [13.77, 0.18, 2.55], [1.01, 2.72, 11.01], [14.36, 9.44, 12.35], [14.36, 4.29, 9.41], [6.39, 10.86, 12.59], [5.94, 1.21, 3.18], [8.51, 12.14, 12.09], [2.24, 4.56, 12.16], [6.17, 7.79, 9.27], [0.9, 6.64, 2.56]], "Sb": [[5.88, 2.11, 5.77], [0.55, 9.03, 8.29], [5.64, 6.21, 5.03], [10.29, 3.88, 6.49], [13.34, 4.65, 2.12], [1.2, 1.69, 3.73], [13.07, 11.35, 13.75]], "Sn": [[10.74, 8.47, 8.94], [8.08, 0.38, 8.42], [11.76, 14.26, 11.93], [0.89, 8.11, 0.23], [11.83, 1.77, 3.61], [12.55, 7.73, 5.01], [3.37, 12.63, 5.26], [13.93, 12.48, 7.31], [1.72, 6.24, 6.52], [11.19, 7.91, 0.65]], "Te": [[10.46, 9.25, 12.71], [6.54, 10.35, 8.74], [11.78, 2.78, 12.36], [13.03, 10.36, 9.86], [13.77, 3.67, 5.03], [3.34, 1.59, 13.26], [4.2, 7.9, 6.77], [7.01, 9.99, 0.6], [13.02, 6.06, 13.96], [6.2, 10.82, 4.29], [7.21, 7.73, 11.73], [7.35, 3.13, 9.21], [3.55, 7.52, 13.55], [0.95, 12.88, 14.31], [3.75, 14.24, 2.8], [3.75, 3.93, 8.59], [8.17, 7.84, 5.61], [1.23, 3.26, 0.98], [10.78, 5.79, 3.53], [10.83, 14.2, 0.69], [8.76, 1.44, 5.65], [2.36, 11.24, 8.43], [7.85, 0.11, 11.3], [10.0, 12.47, 8.41], [13.77, 0.01, 9.5], [12.26, 6.41, 7.54], [2.67, 10.2, 1.69], [4.82, 12.84, 13.38], [1.17, 11.74, 3.49], [3.18, 4.37, 4.75], [11.76, 14.39, 6.03], [1.43, 0.17, 6.21], [5.53, 14.12, 7.24], [13.08, 9.82, 1.89]]}}, "density": {"method": "The volume that VASP's r²SCAN+rVV10 gave after the learned potential's quench.", "known_error": "It was about 4% under the measured density in 32 chalcogenide glasses and films.", "g_per_cm3": 5.66}, "thermal_conductivity": {"method": "Calculated by the harmonic theory of Allen and Feldman, in r²SCAN+rVV10 without spin, by our plane-wave PAW DFT code. That relaxed the cell's atoms again at its volume, to 0.003 eV/Å, and found its force constants by perturbation theory, at 300 eV and Γ. They were interpolated to 4×4×4 wavevectors. The long-ranged forces of the Born charges are left out in this cell, where the filled and empty levels at that k-point, which may be a defect's, lie within 0.5 eV, and the levels there are smeared by 0.05 eV. A mode's diffusivity sums its couplings to the others by the heat flux, and we gave that sum's delta function a Gaussian's standard deviation of 0.34 meV, which is four spacings of the lower half of the modes. The modes have Bose–Einstein statistics, and the structure is frozen at every temperature. Anharmonicity, the long free paths of sound waves, any electrons' heat and a film's interfaces are left out.", "known_error": "It usually reads low, and it failed its check on changes. For about 35 chalcogenide glasses and films at room temperature, it gave a median of about 0.75 of the measured value, and 0.6 to 1.15 for eight in ten. Most bulk selenides read about 0.7, as did Ge₂Sb₂Te₅, the best-measured film, while one laboratory's films and two Te-rich glasses mostly read high. It followed the changes among bulk Ge–Ga–Se glasses, but among like tellurides it did worse than assuming none. Other temperatures are unchecked, and many such glasses soften or crystallise below 600 K.", "at_300_k_w_per_m_k": 0.162, "along_x_y_and_z_at_300_k_w_per_m_k": [0.16, 0.167, 0.159], "by_temperature_w_per_m_k": {"100 K": 0.151, "150 K": 0.157, "200 K": 0.16, "250 K": 0.161, "300 K": 0.162, "400 K": 0.163, "500 K": 0.163, "600 K": 0.163}}, "run_times": ["r²SCAN+rVV10 relaxation, perturbation theory and Allen–Feldman sums in our DFT code (102 atoms): 1,201 s on 16 vCPUs (AMD EPYC)."]}